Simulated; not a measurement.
{"formula": "SiO2", "space_group": "I4/mcm", "property": "spin–orbit splittings at the band edges", "method": {"name": "r²SCAN with spin–orbit coupling", "program": "dft", "known_error": "In our tests on 11 semiconductors with no atom heavier than tellurium, r²SCAN's split-off energies were typically 5% under the measured ones (in Carrier and Wei, arXiv:cond-mat/0403409), while its gaps are usually too narrow, and its spin splittings have had only one test against measurement (Sakano et al., arXiv:1205.3005)."}, "notes": ["The bands, and so the gap, were made self-consistent with spin–orbit coupling, with no atom moved.", "The crystal has an inversion, which with time reversal keeps every level twofold, so no band's spins are split.", "Coordinates of k are in the reciprocal axes of the conventional cell.", "The remaining notes are on the crystal's structure and ground state.", "The gap in r²SCAN is typically 20 to 30% too narrow, by our tests."], "caution": "The crystal's structure or ground state is in some doubt; see the notes after the results.", "values": {"r²SCAN_gap_without_the_coupling_eV": 6.24, "r²SCAN_gap_with_the_coupling_eV": 6.24, "valence_top_at": "zone-boundary point k = (1, 0, 0)", "conduction_bottom_at": "Γ", "valence_spin_splitting_meV": 0, "valence_spin_splitting_coefficient_α_eV_Å": 0, "conduction_spin_splitting_meV": 0, "conduction_spin_splitting_coefficient_α_eV_Å": 0}, "measured": ["Measured on SiO2 (phase not stated): band gap 9.0 eV (indirect).", "Measured on SiO2 (quartz, P3121): band gap 9.0 eV (approximate)."], "structure": {"cell": {"a": 10.121, "c": 8.546}, "sites": [["Si", "16l", 0.1448, 0.6448, 0.1875], ["O", "8e", 0.25, 0.25, 0.25], ["O", "8h", 0.1442, 0.6442, 0], ["O", "16j", 0.3149, 0, 0.25]], "relaxed_in": "r²SCAN", "starting_structure": "a calculated one from the Open Quantum Materials Database"}, "ground_state": {"method": "r²SCAN", "program": "dft", "energy_above_hull_meV_per_atom": 23, "magnetic_order": "none"}, "notes_on_the_results": {"notes": ["Without the coupling, the valence edge at the zone-boundary point k = (1, 0, 0) has three levels within 201 meV. With it, the second pair of levels there lies 179 meV lower than the first, and the third 201 meV lower. The closest fit to one threefold level has a split-off energy of under 1 meV. That doesn't count as a value, since unrelated levels can fit so small an energy by chance.", "Without the coupling, the conduction edge isn't a threefold level that lies clear of the other bands, so it gets no split-off energy.", "The remaining notes are on the crystal's structure and ground state.", "The crystal lies 23 meV per atom above another structure of this formula, a measured one (COD 9005017) in space group P3_221."]}, "run_times": {"this_property": ["r²SCAN+SOC single point with band energies (24 atoms, 3×3×3 k-mesh, with a search for the band edges over many further k-points): 15 s on 16 vCPUs (Intel Xeon)."]}}